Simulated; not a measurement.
{"formula": "LiN3", "space_group": "C2/m", "property": "the elastic constants, and the bulk, shear and Young's moduli", "method": {"name": "small strains, starting from the crystal as relaxed in rVV10", "program": "VASP 6.6.1", "run_in": "rVV10", "as_run": ["VASP strained the relaxed crystal, in rVV10."], "by_quantity": ["bulk modulus: rVV10, Hill's mean"], "in_general": "The cell is strained slightly along each independent direction, its atoms are relaxed, and the elastic constants are read from the stresses, in the ground state's own method and magnetic order. The moduli are Hill's means for a dense polycrystal at 0 K. They say how a perfect crystal gives at first, and nothing of when it yields or breaks. Our DFT code, VASP or ABINIT gives the forces and stresses, and our own scripts fit the constants to them. Outside our DFT code they also relax the atoms, and they correct VASP's stress for its cutoff."}, "notes": ["VASP strained the relaxed crystal, in rVV10."], "caution": "Some of these results are doubtful; see the notes after them.", "structure": {"cell": {"a": 5.531, "b": 3.292, "c": 4.865, "beta": 104.95}, "sites": [["Li", "2a", 0, 0, 0], ["N", "2d", 0, 0.5, 0.5], ["N", "4i", 0.3846, 0, 0.2588]], "relaxed_in": "rVV10", "starting_structure": "a calculated one from the Materials Project"}, "values": {"bulk_modulus_in_GPa": 42, "shear_modulus_in_GPa": 14, "Young's_modulus_in_GPa": 39}, "notes_on_the_results": {"notes": ["Elastic constants in GPa (atoms relaxed under strains of about 1%, x along a and y in the plane of a and b): C₁₁ = 74.5, C₁₂ = 23.5, C₁₃ = 18.9, C₂₂ = 60.1, C₂₃ = 24.0, C₃₃ = 150, C₄₄ = 2.1, C₅₅ = 24.1, C₆₆ = 21.1, C₁₅ = 10.6, C₂₅ = 2.4, C₃₅ = 29.1, C₄₆ = −4.5.", "A polycrystal, by Hill's mean: bulk modulus 41.6 GPa, shear modulus 14.3 GPa, Young's modulus 38.5 GPa, Poisson's ratio 0.35. The crystal is so anisotropic that the mean is only a rough guide, since Reuss's and Voigt's bounds put the shear modulus between 4.6 and 24.0 GPa."]}, "run_times": {"this_calculation": ["The learned potential PET-OMat, finite-difference Hessian to precondition DFT's relaxation, 9 runs (4 atoms): 9 to 12 s each on 4 vCPUs (Intel Xeon), summing to 1.7 min.", "VASP, rVV10 relaxation in a fixed cell for the elastic constants, 9 runs (4 atoms, 405 k-points): from 35 s (2 steps) to 2.2 min (4 steps) on 16 vCPUs, summing to 12 min.", "Together these used 3.3 vCPU-hours."]}}